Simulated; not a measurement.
{"formula": "YScIr2", "space_group": "P4/mmm", "property": "surface energy and work function", "of": {"face": "(1 0 2)", "termination": "Ir, with YSc at 0.10 Å beneath it as cut"}, "method": {"name": "r²SCAN on a slab", "program": "dft", "known_error": "In our r²SCAN tests, work functions were 0.2 eV too low on average and up to 0.7 (37 faces of 16 crystals), and five elements' mean surface energies within 21% of measurement; compounds' are untested."}, "notes": ["The surface stress is rough: in our test on one face of a metal, it went from 0.8 to 1.9 N/m with the mesh and the thickness.", "The cut breaks 13.0 Sc–Ir (2.79 Å), 13.0 Y–Ir (2.96 Å), 9.7 Ir–Ir (3.14 to 3.26 Å), 6.5 Y–Sc (3.42 Å), 3.2 Sc–Sc (3.26 Å) and 3.2 Y–Y (3.26 Å) bonds per nm², for the two new faces together.", "The slab is bare and stoichiometric. A learned potential (PET-OMat) chose its cut and starting positions, from which r²SCAN relaxed it. A reconstruction may have been missed, and no other thickness was tried.", "The values leave out spin–orbit coupling."], "structure": {"cell": {"a": 3.262, "c": 6.844}, "sites": [["Y", "1a", 0, 0, 0], ["Sc", "1b", 0, 0, 0.5], ["Ir", "2h", 0.5, 0.5, 0.2703]], "relaxed_in": "r²SCAN", "starting_structure": "a calculated one from the Alexandria database", "slab": {"atoms": 28, "thickness_A": 16.5, "surface_cell": {"a": 3.26, "b": 9.45, "gamma": 90.0}}}, "values": {"surface_energy_J_per_m2": 1.77, "work_function_eV": 3.93, "tensile_surface_stress_averaged_over_directions_N_per_m": 2.6, "outer_atoms_move_out_from_slab_middle_A": {"Ir": -0.2}}, "ground_state": {"method": "r²SCAN", "program": "dft", "energy_above_hull_meV_per_atom": 28, "magnetic_order": "none"}, "run_times": {"this_property": ["The learned potential PET-OMat, first guess at the structure, which DFT may not use (4 atoms): 11 s on 4 vCPUs (AMD EPYC).", "The learned potential PET-OMat, screening and relaxations of candidate slabs, 4 runs (at most 112 atoms): from 16 s (1 face) to 2.4 min (14 faces) on 16 vCPUs, summing to 3.8 min.", "r²SCAN relaxation in a fixed cell, 5 runs (cell with vacuum): from 25 s (16 atoms, 64 k-points, 4 steps) to 97 s (20 atoms, 72 k-points, 5 steps) on 16 vCPUs (Intel Xeon), summing to 5.3 min.", "r²SCAN single point, 5 runs: from 14 s (8 atoms, 1,620 k-points) to 4.8 min (40 atoms, 81 k-points, cell with vacuum) on 16 vCPUs (Intel Xeon), summing to 9.3 min.", "r²SCAN single point, 4 runs: from 38 s (8 atoms, 1,440 k-points) to 86 s (16 atoms, 144 k-points, cell with vacuum) on 4 vCPUs (Intel Xeon), summing to 3.6 min.", "Together these used 5.1 vCPU-hours.", "These runs were for 5 cuts of its faces together."]}}